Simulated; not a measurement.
{"formula": "Li3TlCl6", "space_group": "R3", "property": "effective masses", "method": {"name": "r²SCAN without spin–orbit coupling or phonons, as the bare bands' conductivity masses, averaged over each edge's carriers at 300 K", "program": "The DFT code and BoltzTraP2 26.3.1", "known_error": "We have no test on bands as narrow as its holes', whose masses depend strongly on the functional, and whose real carriers often hop as small polarons, while in our tests the electrons' masses of 12 semiconductors were 8% off HSE06's."}, "notes": ["A carrier's mass is the harmonic mean over directions.", "The distance to the next band is the least at one k-point, among the states within 0.1 eV of the edge.", "A density-of-states mass gives the effective density of states at 300 K, and can lie under the conductivity mass where a band isn't parabolic.", "Coordinates of k are in the reciprocal axes of the conventional cell.", "The remaining notes are on the crystal's structure and ground state.", "The gap of a halide in r²SCAN is typically 25 to 35% too narrow, by our tests."], "structure": {"cell": {"a": 6.445, "c": 17.718}, "sites": [["Li", "3a", 0, 0, 0], ["Li", "3a", 0, 0, 0.2035], ["Li", "3a", 0, 0, 0.4979], ["Tl", "3a", 0, 0, 0.6916], ["Cl", "9b", 0.0031, 0.3129, 0.097], ["Cl", "9b", 0.008, 0.6886, 0.5956]], "relaxed_in": "r²SCAN", "starting_structure": "a calculated one from the Alexandria database"}, "values": {"electron_mass_mₑ": 1.5, "electron_masses_by_direction_mₑ": {"in the ab plane": 1.6, "along c": 1.3}, "electron_density_of_states_mass_mₑ": 1.2, "effective_density_of_conduction_states_at_300_K_per_cm3": 3.5e+19, "conduction_bottom_at": "Γ", "distance_to_the_next_conduction_band_eV": 4.52, "hole_mass_mₑ": 3.5, "hole_masses_by_direction_mₑ": {"in the ab plane": 3.9, "along c": 2.9}, "hole_density_of_states_mass_mₑ": 8.8, "effective_density_of_valence_states_at_300_K_per_cm3": 6.6e+20, "valence_top_at": "near k = (0.17, 0.17, 0)", "distance_to_the_next_valence_band_eV": 0.0}, "ground_state": {"method": "r²SCAN", "program": "dft", "energy_above_hull_meV_per_atom": 11, "magnetic_order": "none"}, "run_times": {"this_property": ["r²SCAN single point with band energies, 2 runs (10 atoms, 50 k-points): 3 s (bands at 1 k-point) and 10 s (bands at 56 k-points) on 4 vCPUs (Intel Xeon).", "r²SCAN single point with band energies, 4 runs (10 atoms, 50 k-points): from 13 s (bands at 298 k-points) to 30 s (bands at 320 k-points) on 16 vCPUs (Intel Xeon), summing to 71 s.", "BoltzTraP2, band interpolation and Boltzmann transport (10 atoms, 8 bands, 584 irreducible k-points): 13 s on 4 vCPUs (Intel Xeon).", "Together these used 21 vCPU-minutes."]}}